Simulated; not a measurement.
{"formula": "BaTe2", "space_group": "I4/mcm", "property": "surface energy and band edges", "of": {"face": "(1 1 2)", "termination": "half a plane of Ba2Te2, with Te at 0.92 Å beneath it as cut"}, "method": {"name": "r²SCAN+rVV10 on a slab, with HSE06 for the band edges that are marked so", "program": "dft", "known_error": "In our tests on ten faces, ionisation energies were on average 0.4 eV off in HSE06 and 0.8 in r²SCAN, and up to 1.1 and 1.7 too low (MgO), and seven faces' affinities 0.3 and 0.4 eV off on average, and up to 0.9 and 1.2; the surface energy is untested."}, "notes": ["The cut leaves half of one plane on each side, and a face that ends in a whole plane can have very different values.", "The cut breaks 11.6 Ba–Te (3.58 Å) and 2.9 Te–Te (2.79 Å) bonds per nm², for the two new faces together.", "The slab is bare and stoichiometric. A learned potential (PET-OMat) chose its cut and starting positions, from which r²SCAN+rVV10 relaxed it, with its middle held. A reconstruction may have been missed.", "The values leave out spin–orbit coupling.", "The remaining notes are on the crystal's structure and ground state.", "Without spin–orbit coupling, a narrow gap in r²SCAN+rVV10 of a compound of Sb, Te, Hg or Tl can be too wide as well as too narrow."], "caution": "Some of these results are doubtful; see the notes after them.", "values": {"surface_energy_J_per_m2": 0.51, "ionisation_energy_eV": 3.77, "electron_affinity_eV": 3.04, "ionisation_energy_hse06_eV": 3.97, "electron_affinity_hse06_eV": 2.85, "gap_at_face_eV": 0.73, "tensile_surface_stress_averaged_over_directions_N_per_m": 0.8, "outer_atoms_move_out_from_slab_middle_A": {"Te": 0.02, "Ba": -0.33}}, "structure": {"cell": {"a": 7.204, "c": 8.925}, "sites": [["Ba", "4a", 0, 0, 0.25], ["Te", "8h", 0.1368, 0.6368, 0]], "relaxed_in": "r²SCAN+rVV10", "starting_structure": "a calculated one from the Materials Project", "slab": {"atoms": 42, "thickness_A": 23.5, "surface_cell": {"a": 6.77, "b": 10.19, "gamma": 90.0}}}, "ground_state": {"method": "r²SCAN+rVV10", "program": "dft", "energy_above_hull_meV_per_atom": 0, "magnetic_order": "none"}, "notes_on_the_results": {"notes": ["Relaxing forms new Te–Te bonds of 2.78 Å in place of severed ones.", "It moves Te atoms by up to 1.0 Å, so the values are of a face that has rearranged, and may no longer end as it was cut.", "Another cut of this face gives 0.49 J/m².", "The remaining notes are on the crystal's structure and ground state.", "Learned potentials relaxed some other structures of this formula and put them higher, and DFT didn't calculate them, so one may still be lower."]}, "run_times": {"this_property": ["The learned potential PET-OMat, first guess at the structure, which DFT may not use (6 atoms): 9 s on 4 vCPUs (AMD EPYC).", "The learned potential PET-OMat, screening and relaxations of candidate slabs, 3 runs (at most 128 atoms): from 67 s (1 face) to 5.4 min (13 faces) on 16 vCPUs (AMD EPYC), summing to 8.7 min.", "r²SCAN+rVV10 relaxation in a fixed cell, 8 runs (cell with vacuum): from 35 s (30 atoms, 12 k-points, 4 steps) to 2.4 min (48 atoms, 9 k-points, 8 steps) on 16 vCPUs (AMD EPYC), summing to 9.5 min.", "r²SCAN+rVV10 single point, 15 runs: from 13 s (12 atoms, 90 k-points) to 90 s (48 atoms, 12 k-points, cell with vacuum) on 16 vCPUs (AMD EPYC), summing to 8.7 min.", "r²SCAN+rVV10 single point, 4 runs: from 17 s (6 atoms, 175 k-points) to 49 s (6 atoms, 832 k-points) on 4 vCPUs (AMD EPYC), summing to 1.9 min.", "r²SCAN+rVV10 single point with band energies, 4 runs (cell with vacuum): from 74 s (42 atoms, 15 k-points, bands at 17 k-points) to 3.8 min (48 atoms, 12 k-points, bands at 17 k-points) on 16 vCPUs (AMD EPYC), summing to 7.7 min.", "r²SCAN+rVV10 single point with band energies, 2 runs (6 atoms, bands at 1 k-point): 7 s (75 k-points) and 9 s (5×5×5 k-mesh) on 4 vCPUs (AMD EPYC).", "HSE06 single point with band energies (6 atoms, 75 k-points, bands at 5 k-points): 26 s on 16 vCPUs (AMD EPYC).", "HSE06 single point, 3 runs (cell with vacuum): from 45 min (36 atoms, 4 k-points) to 1.8 h (30 atoms, 6 k-points) on 16 vCPUs (AMD EPYC), summing to 3.9 h.", "HSE06 single point, unfinished (36 atoms, 6 k-points, cell with vacuum): 5.0 h on 16 vCPUs (AMD EPYC).", "Together these used 153 vCPU-hours.", "These runs were for 5 cuts of its faces together."]}}